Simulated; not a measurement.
{"formula": "Y2In2Ga", "space_group": "C2/m", "property": "Bader charges", "method": {"name": "r²SCAN, with Bader's analysis of the density", "program": "our DFT code", "known_error": "In our tests on over 100 crystals, our DFT code's and VASP's mean charges of an element differed by 0.01 e in the median, and by about 0.3 e at most, in perchlorates, where our DFT code's match a calculation with all the electrons."}, "notes": ["Sites are numbered by element in the order of the structure's list, and are given only where an element's atoms differ by 0.05 e or more.", "A Bader charge is not an oxidation state: in a salt it's usually smaller, and in an alloy it also counts how the atoms share the space.", "Our own script averages the atoms' charges, and gives any maximum of the density on a bond between two like atoms of a non-metal or metalloid to those atoms.", "Electrons between the atoms, as in an electride, count as an atom's unless the density has a maximum there."], "structure": {"cell": {"a": 11.225, "b": 4.462, "c": 11.002, "beta": 115.31}, "sites": [["Y", "4i", 0.0098, 0, 0.1792], ["Y", "4i", 0.1816, 0, 0.6111], ["In", "4i", 0.3466, 0, 0.9446], ["In", "4i", 0.4571, 0, 0.6074], ["Ga", "4i", 0.2957, 0, 0.1825]], "relaxed_in": "r²SCAN", "starting_structure": "a calculated one from the Alexandria database"}, "values": {"mean_charges_e": {"Y": 1.53, "In": -1.04, "Ga": -0.97}, "charges_of_unlike_sites_e": {"In1": -0.62, "In2": -1.47}, "mean_basin_volumes_Å3": {"Y": 18.4, "In": 31.4, "Ga": 25.1}}, "ground_state": {"method": "r²SCAN", "program": "our DFT code", "energy_above_hull_meV_per_atom": 67, "magnetic_order": "none"}, "run_times": {"this_property": ["Our DFT code, r²SCAN single point with Bader charges (10 atoms, 450 k-points): 18 s on 16 vCPUs (AMD EPYC)."]}}